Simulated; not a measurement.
{"formula": "CdSnO3", "space_group": "Pnma", "property": "relaxed structure and formation energy", "method": {"name": "r²SCAN", "program": "dft", "known_error": "On oxides and halides in our tests, it missed measured formation enthalpies by 0.07 eV per atom and volumes by 1% on average. Its competing phases and elements may have used any of our builds. Put on one zero, their energies agreed within 0.13 meV per atom in nine of ten, but about one magnetic run in fifty ended in another state."}, "notes": ["A learned potential took the relaxation's first steps, and DFT finished it. No distortion of lower symmetry was looked for, except any that an order of spins or orbitals brings, so the crystal may be unstable against one.", "The values with spin–orbit coupling rest on a further run, with no atom moved. All the others leave it out.", "The hull is built from a list of measured and predicted phases of these elements, in the same method. Most of those were relaxed by a learned potential and then loosely by DFT, which in a few left the potential's cell as it was.", "A label such as O1 counts that element's sites, in the structure's order.", "The formation energy is relative to hcp Cd, grey Sn and O₂ molecules.", "A real form can lie above another if it is made at high pressure or temperature. DFT can also misrank two forms, as r²SCAN puts rutile above anatase, and hcp Co above bcc.", "The gap of an oxide of Zn, Cd, In or tetravalent Sn in r²SCAN is often half the real one."], "values": {"formation_energy_eV_per_atom": -1.636, "energy_above_hull_meV_per_atom": 9, "cohesive_energy_eV_per_atom": 4.21, "band_gap_eV": 1.62, "gap_is_direct": true, "least_direct_gap_eV": 1.62, "density_g_per_cm3": 7.65, "volume_Å3_per_atom": 12.12, "magnetic_order": "none", "formation_energy_with_spin_orbit_eV_per_atom": -1.63, "band_gap_with_spin_orbit_eV": 1.62, "least_direct_gap_with_spin_orbit_eV": 1.62, "dimensions_of_bonding": 3, "is_polar": false, "nearest_neighbours_Å": {"Sn–O": 2.06, "Cd–O": 2.25}, "neighbours": {"Cd": "8 O at 2.25 to 2.83 Å [2 more O at 3.33 to 3.41 Å]", "Sn": "6 O (4 at 2.06 and 2 at 2.09 Å) [SnO₆ octahedron]", "O1": "2 Sn at 2.09 Å and 2 Cd at 2.25 and 2.36 Å", "O2": "2 Sn at 2.06 Å and 3 Cd (1 at 2.26, 1 at 2.63 and 1 at 2.83 Å)"}, "shortest_distances_of_other_pairs_Å": {"Cd–Sn": 3.22, "Cd–Cd": 3.83, "Sn–Sn": 3.92}, "lowest_mixture_of_other_formulas": [{"formula": "Cd2SnO4", "space_group": "Pbam", "share_of_atoms": 0.7, "formation_energy_eV_per_atom": -1.549, "structure_is_from": "the Materials Project"}, {"formula": "SnO2", "space_group": "P4_2/mnm", "share_of_atoms": 0.3, "formation_energy_eV_per_atom": -1.869, "structure_is_from": "the Materials Project"}], "energy_above_that_mixture_meV_per_atom": 9}, "measured": ["The measured optical gap is 3 eV, at an unstated temperature, taken here to be of the form with space group Pnma (quoted by Ozisik et al., Ferroelectrics, 2016).", "Measured: band gap 3.0 eV (powder).", "Measured: density 7.615 g/cm³ (perovskite type, X-ray cell volume).", "Measured: optical gap 3.0 eV (at an unstated temperature)."], "structure": {"cell": {"a": 5.6, "b": 7.904, "c": 5.476}, "sites": [["Cd", "4c", 0.0462, 0.25, 0.4883], ["Sn", "4a", 0, 0, 0], ["O", "4c", 0.4497, 0.25, 0.6124], ["O", "8d", 0.1976, 0.5602, 0.6942]], "relaxed_in": "r²SCAN", "before_relaxation": {"source": "a calculated one from the Materials Project", "space_group": "Pnma", "cell": {"a": 5.601, "b": 7.914, "c": 5.478}, "sites": [["Cd", "4c", 0.0467, 0.25, 0.4881], ["Sn", "4a", 0, 0, 0], ["O", "4c", 0.4495, 0.25, 0.6126], ["O", "8d", 0.1981, 0.5605, 0.6946]]}}, "notes_on_the_results": {"notes": ["Through its 8 O, Cd shares faces with 2 Sn, edges with 4 Cd and 4 Sn, and corners with 6 Cd and 2 Sn. Through its 6 O, Sn shares faces with 2 Cd, edges with 4 Cd, and corners with 2 Cd and 6 Sn (Sn–O–Sn 142 to 144°).", "Another structure of this formula, one from the Materials Project in space group R-3, lies 8 meV per atom below the crystal. That structure has a formation energy of −1.644 eV per atom and 13.0 Å³ per atom, and is listed with 10 atoms in its primitive cell. On its own mesh of k-points, that structure's gap is 1.8 eV in r²SCAN. The Materials Project or the COD lists a sample in that space group.", "The relaxed crystal is itself among the listed phases, one from the Materials Project, and the Materials Project or the COD lists a sample in its space group.", "No moments survive from a start with parallel spins.", "The band gap is direct, at Γ."]}, "run_times": {"relaxation_and_ground_state": ["r²SCAN single point, 3 runs (20 atoms): from 11 s (24 k-points) to 29 s (36 k-points, spin-polarised) on 4 vCPUs (Intel Xeon), summing to 53 s.", "r²SCAN relaxation (20 atoms, 36 k-points, 4 steps): 13 s on 4 vCPUs (Intel Xeon Platinum 8375C).", "r²SCAN single point with band energies, 2 runs (20 atoms, 36 k-points): 14 s (bands at 4 k-points) and 32 s (bands at 70 k-points) on 4 vCPUs (Intel Xeon).", "r²SCAN+SOC single point with band energies (20 atoms, 24 k-points, bands at 11 k-points): 23 s on 4 vCPUs (AMD EPYC 9R45).", "Together these used 9.0 vCPU-minutes."]}}